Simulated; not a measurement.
{"series": "Ta(CO)3*, on the clean faces of conductors", "what_changes": "the face", "about": "These values are gathered from the members' own records, and the series may have further members that aren't given here. A pair of members is compared in the methods that have both. The methods disagree on it if two put it in opposite orders, each by more than any stated margin, and it's otherwise too close to tell if one is within that margin. Signs are counted likewise. A percentage is null where the mean size is within the margin. Agreement between methods doesn't show that they're right.", "quantities": [{"quantity": "the energy of Ta(solid) + 3 CH4(g) + 3 H2O(g) → Ta(CO)3* + 9 H2(g), in eV", "methods_and_checks": ["Plane-wave PAW DFT. rev-vdW-DF2 made the structures and vibrations, from starts that learned potentials proposed, and r²SCAN+rVV10, optB88-vdW and RPBE are single points on those structures. optB88-vdW is close kin to rev-vdW-DF2, so their agreement shows little, and RPBE has no dispersion, so it binds large fragments too weakly. A star marks what is adsorbed. Each fragment is alone in its cell on a clean face, where a film that grows is crowded and rough. Energies are electronic, with no zero-point energy unless they say so. Against 9 binding energies of H, O and small molecules on Ru, Rh and Ir, derived from measurements, the mean absolute error was 0.33 eV (29% of the mean size) in rev-vdW-DF2, 0.49 (43%) in r²SCAN+rVV10, 0.33 (29%) in optB88-vdW and 0.29 (25%) in RPBE. In rev-vdW-DF2, all of them were too strong. RPBE's error is mostly that of NH₃ and two alkanes, which it binds too weakly or not at all. In rev-vdW-DF2, 7 differences between them of over 0.2 eV (0.61 on average) were 25% off, and 100% had the right sign. So rev-vdW-DF2 missed our pass mark (0.2 eV and 25%, with differences under 50% off and 85% right in sign). Trends between faces are barely tested. No measured case had a halogen, a precursor or a large ligand, or was on Mo or a compound. In all 26 whole reactions that were checked against tabulated enthalpies (of metal halides, carbonyls and RuO₄), all four methods put the way from the gaseous precursor to the film too far uphill, by a mean 1.6 to 1.9 eV a molecule (47% to 57% of the mean size). Their spread doesn't show this error, and how it's shared among the steps is unknown."], "members": [{"member": "Al₃Ta(110)", "rev-vdW-DF2": 4.5, "r²SCAN+rVV10": 5.3, "optB88-vdW": 4.16, "RPBE": 5.22}, {"member": "TaSi₂(10-12)", "rev-vdW-DF2": 4.11, "r²SCAN+rVV10": 4.83, "optB88-vdW": 3.86, "RPBE": 4.93}, {"member": "ε-TaN(10-11)", "rev-vdW-DF2": 2.13, "r²SCAN+rVV10": 2.58, "optB88-vdW": 1.84, "RPBE": 3.88}], "agreement": {"margin": 0.05, "all methods but RPBE": {"on_each_member's_sign": {"agree": 3, "disagree": 0}, "on_each_pair's_order": {"agree": 3, "disagree": 0}}, "all methods": {"on_each_member's_sign": {"agree": 3, "disagree": 0}, "on_each_pair's_order": {"agree": 3, "disagree": 0}}, "r²SCAN+rVV10 against rev-vdW-DF2": {"on_each_member's_sign": {"agree": 3, "disagree": 0}, "on_each_pair's_order": {"agree": 3, "disagree": 0}, "mean_difference": 0.657, "mean_absolute_difference_as_percent_of_the_mean_size": 18.3, "mean_absolute_difference_in_changes_between_members_as_percent_of_their_mean_size": 14.8}, "optB88-vdW against rev-vdW-DF2": {"on_each_member's_sign": {"agree": 3, "disagree": 0}, "on_each_pair's_order": {"agree": 3, "disagree": 0}, "mean_difference": -0.293, "mean_absolute_difference_as_percent_of_the_mean_size": 8.2, "mean_absolute_difference_in_changes_between_members_as_percent_of_their_mean_size": 3.8}, "RPBE against rev-vdW-DF2": {"on_each_member's_sign": {"agree": 3, "disagree": 0}, "on_each_pair's_order": {"agree": 3, "disagree": 0}, "mean_difference": 1.1, "mean_absolute_difference_as_percent_of_the_mean_size": 30.6, "mean_absolute_difference_in_changes_between_members_as_percent_of_their_mean_size": 43.5}}}]}